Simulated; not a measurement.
{"formula": "La2HfIr4Si3", "space_group": "P-4m2", "property": "Bader charges", "method": {"name": "r²SCAN, with Bader's analysis of the density", "program": "our DFT code", "known_error": "In our tests on over 100 crystals, our DFT code's and VASP's mean charges of an element differed by 0.01 e in the median, and by about 0.3 e at most, in perchlorates, where our DFT code's match a calculation with all the electrons."}, "notes": ["Sites are numbered by element in the order of the structure's list, and are given only where an element's atoms differ by 0.05 e or more.", "A Bader charge is not an oxidation state: in a salt it's usually smaller, and in an alloy it also counts how the atoms share the space.", "Our own script averages the atoms' charges, and gives any maximum of the density on a bond between two like atoms of a non-metal or metalloid to those atoms.", "Electrons between the atoms, as in an electride, count as an atom's unless the density has a maximum there.", "The values leave out spin–orbit coupling."], "structure": {"cell": {"a": 4.17, "c": 10.667}, "sites": [["La", "2g", 0, 0.5, 0.2608], ["Hf", "1a", 0, 0, 0], ["Ir", "1c", 0.5, 0.5, 0.5], ["Ir", "1d", 0, 0, 0.5], ["Ir", "2g", 0, 0.5, 0.8519], ["Si", "1b", 0.5, 0.5, 0], ["Si", "2g", 0, 0.5, 0.6193]], "relaxed_in": "r²SCAN", "starting_structure": "a calculated one from the Alexandria database"}, "values": {"mean_charges_e": {"La": 1.58, "Hf": 1.58, "Ir": -1.6, "Si": 0.55}, "charges_of_unlike_sites_e": {"Ir1": -1.36, "Ir2": -1.41, "Ir3": -1.81, "Si1": 0.0, "Si2": 0.82}, "mean_basin_volumes_Å3": {"La": 19.8, "Hf": 13.7, "Ir": 23.2, "Si": 13.1}}, "ground_state": {"method": "r²SCAN", "program": "our DFT code", "energy_above_hull_meV_per_atom": 25, "magnetic_order": "none"}, "run_times": {"this_property": ["Our DFT code, r²SCAN single point with Bader charges (10 atoms, 486 k-points): 45 s on 4 vCPUs (AMD EPYC)."]}}